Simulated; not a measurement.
{"formula": "CsLiCeO3", "space_group": "Cmcm", "property": "relaxed structure and formation energy", "method": {"name": "r²SCAN", "program": "dft", "known_error": "On oxides and halides in our tests, it missed measured formation enthalpies by 0.07 eV per atom and volumes by 1% on average. Its competing phases and elements may have used any of our builds. Put on one zero, their energies agreed within 0.13 meV per atom in nine of ten, but about one magnetic run in fifty ended in another state."}, "notes": ["A learned potential took the relaxation's first steps, and DFT finished it. No distortion of lower symmetry was looked for, except any that an order of spins or orbitals brings, so the crystal may be unstable against one.", "The hull is built from a list of measured and predicted phases of these elements, in the same method. Most of those were relaxed by a learned potential and then loosely by DFT, which in a few left the potential's cell as it was.", "A label such as O1 counts that element's sites, in the structure's order.", "The formation energy is relative to bcc Cs, bcc Li, fcc Ce and O₂ molecules.", "Our list of phases has no other structure of this formula, so none was compared.", "The gap in r²SCAN is typically 20 to 30% too narrow, by our tests."], "values": {"formation_energy_eV_per_atom": -2.725, "energy_above_hull_meV_per_atom": 0, "cohesive_energy_eV_per_atom": 5.18, "band_gap_eV": 2.54, "gap_is_direct": false, "least_direct_gap_eV": 2.64, "density_g_per_cm3": 5.17, "volume_Å3_per_atom": 17.55, "magnetic_order": "none", "dimensions_of_bonding": 3, "is_polar": false, "nearest_neighbours_Å": {"Li–O": 1.92, "Ce–O": 2.27, "Cs–O": 3.22}, "neighbours": {"Cs": "8 O (2 at 3.22, 2 at 3.25 and 4 at 3.32 Å) [1 more O at 3.84 Å]", "Li": "4 O (2 at 1.92 and 2 at 2.02 Å) [LiO₄, with angles of 100, 125 and 134°]", "Ce": "6 O (4 at 2.27 and 2 at 2.29 Å) [CeO₆ octahedron, angles 75 to 105°]", "O1": "2 Li at 2.02 Å (125° apart), 2 Ce at 2.29 Å and 2 Cs at 3.22 Å", "O2": "1 Li at 1.92 Å, 2 Ce at 2.27 Å and 3 Cs (1 at 3.25 and 2 at 3.32 Å)"}, "shortest_distances_of_other_pairs_Å": {"Li–Ce": 2.93, "Cs–Li": 3.41, "Cs–Cs": 3.59, "Li–Li": 3.59, "Ce–Ce": 3.59}, "lowest_mixture_of_other_formulas": [{"formula": "Cs2Li2CeO4", "space_group": "C2/m", "share_of_atoms": 0.75, "formation_energy_eV_per_atom": -2.361, "structure_is_from": "Alexandria"}, {"formula": "CeO2", "space_group": "Fm-3m", "share_of_atoms": 0.25, "formation_energy_eV_per_atom": -3.718, "structure_is_from": "the Materials Project"}], "energy_above_that_mixture_meV_per_atom": -25}, "structure": {"cell": {"a": 3.591, "b": 13.016, "c": 9.01}, "sites": [["Cs", "4c", 0, 0.2653, 0.25], ["Li", "4c", 0, 0.5425, 0.25], ["Ce", "4a", 0, 0, 0], ["O", "4c", 0, 0.9705, 0.25], ["O", "8f", 0, 0.4001, 0.5534]], "relaxed_in": "r²SCAN", "before_relaxation": {"source": "a calculated one from the Alexandria database", "space_group": "Cmcm", "cell": {"a": 3.611, "b": 13.199, "c": 9.07}, "sites": [["Cs", "4c", 0, 0.2665, 0.25], ["Li", "4c", 0, 0.5424, 0.25], ["Ce", "4a", 0, 0, 0], ["O", "4c", 0, 0.9706, 0.25], ["O", "8f", 0, 0.4008, 0.5518]]}}, "notes_on_the_results": {"notes": ["Through its 4 O, Li shares edges with 4 Ce, and corners with 2 Li (Li–O–Li 125°). Through its 6 O, Ce shares edges with 4 Li and 2 Ce, and corners with 2 Ce (Ce–O–Ce 161°). That count leaves out Cs.", "The relaxed crystal is itself among the listed phases, one from Alexandria.", "No moments survive from a start with parallel spins.", "The band gap is indirect, from the zone-boundary point k = (0.5, 0.5, 0) to the zone-boundary point k = (0, 1, 0). The least direct gap lies at the zone-boundary point k = (0.5, 0.5, 0). Here k is in the reciprocal axes of the conventional cell."]}, "run_times": {"relaxation_and_ground_state": ["The learned potential PET-MAD, first guess at the structure, which DFT may not use (12 atoms): 12 s on 4 vCPUs (AMD EPYC).", "r²SCAN single point, 2 runs (12 atoms): 9 s (40 k-points, spin-polarised) and 11 s (180 k-points) on 4 vCPUs (AMD EPYC).", "r²SCAN relaxation (12 atoms, 40 k-points, 6 steps): 10 s on 4 vCPUs (AMD EPYC).", "r²SCAN single point with band energies, 2 runs (12 atoms, 40 k-points): 8 s (bands at 30 k-points) and 12 s (bands at 84 k-points) on 4 vCPUs (AMD EPYC).", "Together these used 4.1 vCPU-minutes."]}}